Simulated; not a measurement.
{"material": "Pnma Ru₂Si(010) on Pm-3m NdHg(110)", "family": "joints between two conductors", "design": {"substrate": "NdHg", "film": "Ru2Si", "fit": 1}, "method": "One abrupt interface between two stoichiometric slabs in vacuum, at 0 K, with the film strained to the substrate. Indices are on the axes of each space group's standard setting. Each crystal was relaxed beforehand in r²SCAN+rVV10 in VASP. The learned potential PET-MAD ranked its faces and endings, and with D3 chose the arrangement, and but for magnetic metals and some other magnets set the film's thinning and inner displacements and each slab's far face, which DFT holds as they are. r²SCAN+rVV10 in our DFT code (PAW, 480 eV, dipole correction) relaxed up to 6 Å on each side of the interface, and the same atoms of each slab alone, for up to three pairs of endings. The values are those of the pair with the highest work of separation less the cost of its two cuts, which is the potential's less what the bare slabs gain in DFT.", "check_against_measurements": {"summary": "The works were compared with published values for 30 pairs. The 6 pairs of solid elements, whose values rest on estimated surface energies, were 0.27 J/m² off (root mean square), but the 24 of a metal on a carbide, nitride or boride, mostly measured as liquid drops and then raised by 28% (the median by which the solid metals' calculated surface energies exceed their liquids' measured surface tensions), were 1.3 J/m² too high on average, and their differences hardly beat predicting none (1.15 against 1.26 J/m²). The work functions of 41 faces, nearly all of elements, were 0.31 eV off, and 0.11 eV too low on average. Works between other compounds, and the distance, are unchecked. About a fifth of the library was added after this comparison: most of its magnets, ordered alloys and semimetals, every crystal of over 24 atoms, and those with Pr, Nd or a noble gas.", "properties": {"work of separation": {"bar": "missed, with an error in a change of 1.18 J/m², against a bar of 0.45 and 1.44 for predicting no change", "least_change_taken_as_resolved": "1.45 J/m²"}, "contact potential": {"bar": "missed, with an error in a change of 0.41 eV, against a bar of 0.30 and 0.82 for predicting no change", "least_change_taken_as_resolved": "0.45 eV"}}}, "warnings": ["The 4f electrons of Nd are held in the core, as for a trivalent atom, by pslibrary's PAW files with an added f projector that was set by agreement with VASP.", "Nothing tests how far the two crystals would react in time, or whether this interface could be grown. Other faces, endings or oxygen contents can give very different values."], "substrate": {"formula": "NdHg", "space_group": "Pm-3m", "lattice_lengths_A": [3.8, 3.8, 3.8], "face": "(110)", "cells_in_the_ending": 1, "outer_planes_before_relaxing": "NdHg, NdHg at 2.7 Å", "on_the_relaxed_bare_face": "each element's outermost atom lies at a depth of 0.0 Å for Nd and 0.0 Å for Hg", "bare_work_function_eV": 3.47}, "film": {"formula": "Ru2Si", "space_group": "Pnma", "lattice_lengths_A": [5.26, 4.004, 7.383], "face": "(010)", "cells_in_the_ending": 1, "outer_planes_before_relaxing": "Ru₄Si₂, Ru₄Si₂ at 2.0 Å", "on_the_relaxed_bare_face": "each element's outermost atom lies at a depth of 0.0 Å for Si and 0.0 Å for Ru", "note": "The lattice lengths are the unstrained crystal's, and the bare levels the strained film's.", "bare_work_function_eV": 4.84}, "fit": "1 cell of Ru₂Si(010) on 2 of NdHg(110), with [100] along [1-10], in 40.8 Å² and 56 atoms; the film is strained by +2.9% and +2.2% in the plane and −3.0% along its normal", "values": {"work_of_separation_J_per_m2": 3.13, "shortest_distance_across_A": 2.61, "contact_potential_eV": 1.37}, "standard_errors": {}, "definitions": {"work_of_separation_J_per_m2": "The energy to part the interface into two relaxed slabs, with the film still strained.", "shortest_distance_across_A": "The shortest distance between an atom of the substrate and one of the film.", "contact_potential_eV": "The film's work function less the substrate's, on the bare faces that join."}, "search": ["the learned potential PET-MAD, with D3's dispersion, relaxed 32 placings, and has a work of separation of 3.30 J/m² for this one", "NdHg ends, before relaxing and in one cell of its face, in NdHg, NdHg at 2.7 Å", "Ru₂Si ends, before relaxing and in one cell of its face, in Ru₄Si₂, Ru₄Si₂ at 2.0 Å", "the potential has no spin, and was given La in place of Nd"], "other_endings": [], "bonding": "shortest distance across 2.61 Å (Ru–Nd, the film's atom first); contacts within 1.17 times their covalent radii and 0.7 Å of both atoms' shortest: Ru–Nd 12.2 per nm² at 2.61–3.27 Å, Ru–Hg 9.8 per nm² at 2.81–3.11 Å, Si–Nd 4.9 per nm² at 3.00–3.06 Å", "structure": {"cell_A": [[0.0, 5.374, 0.0], [-7.6, 0.0, 0.0], [0.0, 0.0, 38.4]], "symbols": "Nd Hg Nd Hg Nd Hg Nd Hg Nd Hg Nd Hg Nd Hg Nd Hg Nd Hg Nd Hg Ru Ru Ru Ru Si Si Ru Ru Ru Ru Si Si Ru Ru Ru Ru Si Si Ru Ru Ru Ru Si Si Ru Ru Ru Ru Si Si Ru Ru Ru Ru Si Si", "substrate_atoms": 20, "positions_from_the_learned_potential_A": [[-3.8, 5.36, 7.51], [-1.9, 2.67, 7.76], [-3.8, 2.68, 10.49], [-1.89, 5.37, 10.21], [-3.8, 0.0, 13.22], [-1.9, 2.69, 13.22], [-3.84, 2.72, 16.08], [-1.91, 0.03, 15.91], [-3.76, 0.02, 18.99], [-1.96, 2.66, 18.75], [-0.0, 5.36, 7.51], [-5.7, 2.67, 7.76], [-7.6, 2.68, 10.49], [-5.69, 5.37, 10.21], [0.0, 0.0, 13.22], [-5.7, 2.69, 13.22], [-0.01, 2.73, 16.09], [-5.7, 0.04, 15.91], [-7.55, 5.37, 18.88], [-5.64, 2.71, 18.92], [-0.16, 4.96, 30.76], [-0.73, 2.27, 30.75], [-2.95, 0.41, 30.88], [-5.55, 3.08, 30.89], [-5.44, 0.45, 30.88], [-3.06, 3.15, 30.88], [-4.5, 4.72, 28.89], [-4.0, 2.02, 28.88], [-1.87, 3.95, 28.98], [-6.62, 1.26, 28.98], [-6.87, 3.7, 28.98], [-1.62, 1.01, 28.97], [-0.15, 4.96, 27.02], [-0.75, 2.28, 27.02], [-2.79, 0.36, 26.99], [-5.7, 3.05, 27.0], [-5.35, 0.59, 27.0], [-3.15, 3.27, 27.01], [-4.54, 4.71, 25.06], [-3.94, 2.03, 25.07], [-1.9, 3.92, 25.07], [-6.61, 1.26, 25.08], [-6.98, 3.71, 25.08], [-1.52, 1.02, 25.06], [-0.18, 4.97, 23.2], [-0.72, 2.27, 23.13], [-2.83, 0.36, 23.12], [-5.65, 3.05, 23.17], [-5.34, 0.65, 23.14], [-3.07, 3.29, 23.08], [-4.63, 4.69, 21.26], [-3.92, 2.07, 21.18], [-1.77, 4.07, 21.14], [-6.68, 1.17, 21.16], [-6.97, 3.64, 21.31], [-1.65, 1.16, 21.21]], "relaxed_positions_A": [[-3.8, 5.36, 7.51], [-1.9, 2.67, 7.76], [-3.8, 2.68, 10.49], [-1.89, 5.37, 10.21], [-3.8, 0.0, 13.22], [-1.9, 2.69, 13.22], [-3.85, 2.67, 16.0], [-1.93, -0.02, 15.83], [-3.8, -0.05, 18.74], [-2.0, 2.61, 18.55], [-0.0, 5.36, 7.51], [-5.7, 2.67, 7.76], [-7.6, 2.68, 10.49], [-5.69, 5.37, 10.21], [0.0, 0.0, 13.22], [-5.7, 2.69, 13.22], [-0.03, 2.67, 16.01], [-5.71, -0.03, 15.81], [-7.65, 5.29, 18.68], [-5.63, 2.65, 18.69], [-0.13, 4.95, 30.61], [-0.7, 2.27, 30.6], [-2.92, 0.41, 30.73], [-5.51, 3.08, 30.73], [-5.41, 0.44, 30.73], [-3.02, 3.14, 30.73], [-4.46, 4.71, 28.73], [-3.97, 2.02, 28.73], [-1.84, 3.94, 28.83], [-6.58, 1.25, 28.82], [-6.83, 3.7, 28.82], [-1.58, 1.01, 28.82], [-0.12, 4.96, 26.86], [-0.71, 2.27, 26.87], [-2.76, 0.35, 26.84], [-5.67, 3.04, 26.84], [-5.31, 0.59, 26.85], [-3.12, 3.27, 26.86], [-4.5, 4.74, 24.9], [-3.92, 2.06, 24.89], [-1.85, 3.94, 24.9], [-6.6, 1.27, 24.92], [-6.91, 3.76, 24.91], [-1.54, 1.07, 24.89], [-0.14, 4.97, 22.99], [-0.68, 2.26, 22.92], [-2.77, 0.36, 22.92], [-5.63, 3.04, 22.97], [-5.31, 0.67, 23.0], [-3.06, 3.28, 22.93], [-4.59, 4.72, 21.15], [-3.88, 2.12, 20.98], [-1.76, 4.05, 20.96], [-6.6, 1.2, 20.98], [-6.92, 3.67, 21.1], [-1.63, 1.15, 20.99]], "largest_force_eV_per_A": 0.066}, "run_times": ["structure search with the learned potential PET-MAD and D3 (56 atoms): 114 s on 16 vCPUs (AMD EPYC).", "r²SCAN+rVV10 relaxation of a slab in our DFT code, 3 runs (20 to 56 atoms): 32 to 198 s each on 16 vCPUs (AMD EPYC).", "r²SCAN+rVV10 single point of a slab in our DFT code, 3 runs (20 to 56 atoms): 16 to 248 s each on 16 vCPUs (AMD EPYC)."]}